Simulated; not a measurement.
{"formula": "Ga3Al2", "space_group": "P-1", "property": "electric field gradients and quadrupole couplings", "method": {"name": "r²SCAN", "program": "dft", "known_error": "In our tests on 74 crystals, 83 quadrupole couplings of various elements lay typically 10% from the measured ones, and within 25% four times in five, though small ones can be far off."}, "notes": ["The gradients are for atoms at rest. Vzz is the tensor's principal value of largest size. A coupling is the size of eQVzz/h, for the isotope's tabulated quadrupole moment Q (Stone, IAEA, INDC(NDS)-0833, 2021). A site's number counts its element's sites in the structure's order."], "caution": "Some of these results are doubtful; see the notes after them.", "values": {"sites": {"Ga1": {"Vzz_1e21_V_per_m2": -2.37, "asymmetry": 0.47, "isotope": "69Ga", "quadrupole_coupling_size_MHz": 9.78, "highest_NQR_line_MHz": 5.07}, "Ga2": {"Vzz_1e21_V_per_m2": -2.56, "asymmetry": 0.53, "isotope": "69Ga", "quadrupole_coupling_size_MHz": 10.6, "highest_NQR_line_MHz": 5.52}, "Ga3": {"Vzz_1e21_V_per_m2": 3.73, "asymmetry": 0.59, "isotope": "69Ga", "quadrupole_coupling_size_MHz": 15.4, "highest_NQR_line_MHz": 8.15}, "Al1": {"Vzz_1e21_V_per_m2": 0.61, "asymmetry": 0.63, "Vzz_axis": "at 75° to its shortest bond (to Ga)", "isotope": "27Al", "quadrupole_coupling_size_MHz": 2.16, "highest_NQR_line_MHz": 0.607}, "Al2": {"Vzz_1e21_V_per_m2": 0.71, "asymmetry": 0.29, "Vzz_axis": "towards a neighbouring Ga", "isotope": "27Al", "quadrupole_coupling_size_MHz": 2.53, "highest_NQR_line_MHz": 0.746}}}, "structure": {"cell": {"a": 5.004, "b": 5.452, "c": 7.211, "alpha": 83.07, "beta": 74.31, "gamma": 63.69}, "sites": [["Ga", "2i", 0.0098, 0.2345, 0.0422], ["Ga", "2i", 0.2459, 0.7668, 0.5405], ["Ga", "2i", 0.4055, 0.1872, 0.2503], ["Al", "2i", 0.1332, 0.3071, 0.6469], ["Al", "2i", 0.441, 0.6936, 0.1454]], "relaxed_in": "r²SCAN", "starting_structure": "a calculated one from the Alexandria database"}, "ground_state": {"method": "r²SCAN", "program": "dft", "energy_above_hull_meV_per_atom": 114, "magnetic_order": "none"}, "notes_on_the_results": {"notes": ["By Löwdin's projections, Al1's p orbital along the axis of Vzz holds 0.59 electrons, and the two across it 0.63 each on average; Al2's p orbital along the axis of Vzz holds 0.59 electrons, and the two across it 0.63 each on average. These counts move charge from anions to cations, so they compare only between sites with like neighbours, and to about 0.03 electron. In our tests an imbalance of under 0.2 electron followed the gradient poorly.", "At Ga1, Ga2 and Ga3, a coarser mesh of k-points may change the gradient by up to a quarter, or by 0.04 × 10²¹ V/m² where it is small.", "The remaining notes are on the crystal's structure and ground state.", "The crystal's relaxation began in space group P1 with 10 atoms in the primitive cell, and ended within 0.03 Å of the higher symmetry of space group P-1.", "Started from a learned potential's guess instead, DFT relaxes the crystal into another form, with space group P-1 and 16.81 Å³ per atom, which is 5 meV per atom lower."]}, "run_times": {"this_property": ["r²SCAN single point with electric field gradients, 2 runs (10 atoms): 49 s (1,248 k-points) and 90 s (2,400 k-points) on 16 vCPUs (AMD EPYC).", "r²SCAN single point (10 atoms, 540 k-points): 26 s on 16 vCPUs (AMD EPYC).", "Together these used 44 vCPU-minutes."]}}